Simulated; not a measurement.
{"formula": "LiYb2Cl5", "space_group": "C2/c", "property": "quasiparticle band gap", "method": {"name": "G₀W₀ from r²SCAN with the DFT code's correction for the incomplete basis, without phonons or spin–orbit coupling, but for the values that name the coupling", "program": "The DFT code, with the basis correction from", "known_error": "We have no test of this method against measurement on like compounds of Yb."}, "notes": ["For the gap with spin–orbit coupling, each band edge is moved as the coupling moves it in r²SCAN.", "Excitons absorb light below this gap: in our calculations on halides by 0.1 eV in a network with a narrow gap, as in PbI₂, and by 0.5 to 2.3 eV where the gap is wide or the complexes are separate, as in NaCl, LiF and Cs₂TiBr₆.", "Coordinates of k are in the reciprocal axes of the conventional cell.", "The remaining notes are on the crystal's structure and ground state.", "r²SCAN binds trivalent Yb too weakly, by about 0.6 eV for each Yb atom beyond its usual error, and divalent YbCl₂ by 0.4, in our tests against measurement.", "r²SCAN puts ytterbium's filled 4f states too high, so the real gap may be much wider than r²SCAN's."], "caution": "Some of these results are doubtful; see the notes after them.", "values": {"band_gap_eV": 3.9, "gap_type": "direct, or nearly so", "valence_top_at": "Γ", "conduction_bottom_at": "Γ", "least_direct_gap_eV": 3.9, "numerical_error_eV": 0.25, "quasiparticle_weight_at_valence_top": 0.61, "quasiparticle_weight_at_conduction_bottom": 0.83, "gap_between_the_same_states_in_r²SCAN_eV": 1.59, "gap_between_the_same_states_with_bare_exchange_eV": 18.4, "band_gap_with_spin_orbit_eV": 3.34, "least_direct_gap_with_spin_orbit_eV": 3.34}, "structure": {"cell": {"a": 15.224, "b": 6.469, "c": 7.112, "beta": 95.66}, "sites": [["Li", "4c", 0.25, 0.25, 0], ["Yb", "8f", 0.1036, 0.2257, 0.5697], ["Cl", "4e", 0, 0.0681, 0.25], ["Cl", "8f", 0.0915, 0.3812, 0.925], ["Cl", "8f", 0.219, 0.0727, 0.3159]], "relaxed_in": "r²SCAN", "starting_structure": "a calculated one from the Materials Project"}, "ground_state": {"method": "r²SCAN", "program": "dft", "energy_above_hull_meV_per_atom": 6, "band_gap_eV": 1.59, "band_gap_with_spin_orbit_eV": 1.03, "magnetic_order": "none"}, "notes_on_the_results": {"notes": ["Other k-points, in another valley or along a flat band, lie so near an edge in energy that whether the gap is direct is too close to tell. Taken at face value, the valence band is about as high at the zone-boundary point k = (0.5, 0.5, 0) as at Γ.", "On 18 k-points, with the screening and the empty bands cut off at 100 eV, G₀W₀'s gap is an unconverged 3.54 eV between the final edge states. Extrapolating the mesh, from 6 and 18 points, changes that by −0.01 eV. The DFT code's own correction for the incomplete basis, taken from two further runs on that finer mesh, one without it and one with it and with the program's own choice of bands and screening cutoff, changes it by +0.37 eV. The numerical error is about ±0.25 eV, mostly from the basis. The basis's share of that error isn't measured for this crystal, but is taken as 40% of the correction, and at least 0.25 eV.", "G₀W₀ more than doubles r²SCAN's gap, so it depends more than usual on that start. In our tests on 14 such crystals (with an extrapolated basis), a start from HSE06 gave 0.1 to 1.3 eV more, with a median of 0.45.", "The compact f levels of Yb converge very slowly with the basis in GW, so where they form a band edge, the gap rests on the DFT code's correction for that basis, and may be off by a few tenths of an eV. Its accuracy isn't established for Yb, where the error may be larger.", "The filled 4f level of Yb may form the valence top.", "A quasiparticle's weight is near the value under which the one-step correction is unreliable.", "As is usual, this G₀W₀ takes only the self-energy's diagonal, and linearises the quasiparticle equation. The weights Z are from the runs without the basis correction.", "The DFT code gives the quasiparticle levels and their correction for the basis, and our own scripts extrapolate them in k-points and interpolate them onto a denser mesh of k-points."]}, "run_times": {"this_property": ["G₀W₀@r²SCAN quasiparticle energies with their ground state (16 atoms, 6 k-points, 877 bands, 100 eV screening cutoff): 98 s on 4 vCPUs (Intel Xeon).", "G₀W₀@r²SCAN quasiparticle energies with their ground state (16 atoms, 18 k-points, 877 bands, 100 eV screening cutoff): 95 s on 16 vCPUs (Intel Xeon).", "r²SCAN single point with band energies (16 atoms, 36 k-points, bands at 7 k-points): 16 s on 4 vCPUs (Intel Xeon).", "G₀W₀@r²SCAN quasiparticle energies without the basis correction, with their ground state (16 atoms, 18 k-points, 877 bands, 100 eV screening cutoff): 11 min on 4 vCPUs (Intel Xeon).", "G₀W₀@r²SCAN quasiparticle energies with the basis correction, with their ground state (16 atoms, 18 k-points, 533 bands, 101 eV screening cutoff): 12 min on 4 vCPUs (Intel Xeon).", "r²SCAN+SOC single point with band energies (16 atoms, 36 k-points, with a search for the band edges over many further k-points): 38 s on 16 vCPUs (Intel Xeon).", "Together these used 2.3 vCPU-hours."]}}